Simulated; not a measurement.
{"formula": "HgAl2Se4", "space_group": "I-4", "property": "point defect", "of": {"defect": "Se on Al's site", "site": ["Al", "2b", 0, 0, 0.5]}, "method": {"name": "HSE06 supercell at one k-point, with the atoms held where r²SCAN left them after a search in PBEsol, and corrected for its size", "program": "VASP 6.6.1, with our DFT code for the band gap and the permittivities, and pydefect 0.10.1 for the correction"}, "notes": ["Only the nearest neighbours are listed, so longer bonds may be left out.", "The remaining notes are on the crystal's structure and ground state.", "The gap in r²SCAN is typically 20 to 30% too narrow, by our tests.", "With spin–orbit coupling a gap in r²SCAN is usually too narrow, so it needn't be nearer the real one than the gap without."], "caution": "Some of these results are doubtful; see the notes after them.", "values": {"host_band_gap_eV": 2.41, "stable_charges": null, "transition_levels": [{"charges": "+3/+1", "above_valence_band_eV": null, "below_conduction_band_eV": null}, {"charges": "+1/0", "above_valence_band_eV": 1.22, "below_conduction_band_eV": 1.19}, {"charges": "0/-1", "above_valence_band_eV": 1.56, "below_conduction_band_eV": 0.85}]}, "structure": {"cell": {"a": 5.811, "c": 10.819}, "sites": [["Hg", "2a", 0, 0, 0], ["Al", "2b", 0, 0, 0.5], ["Al", "2c", 0, 0.5, 0.25], ["Se", "8g", 0.2279, 0.2307, 0.6377]], "relaxed_in": "r²SCAN", "starting_structure": "a measured one from the Crystallography Open Database"}, "ground_state": {"method": "r²SCAN", "program": "our DFT code", "energy_above_hull_meV_per_atom": 0, "magnetic_order": "none"}, "notes_on_the_results": {"notes": ["Charges from +3 to −3 were calculated, in a supercell of 56 atoms whose images lie 11.6 Å apart. There, at one mean-value k-point, away from Γ, VASP relaxed 31 defect structures with PBEsol, and then, with r²SCAN, the best at each charge that the defect held. A relaxation stops, often at its first step in the second functional, once it is predicted to gain under 4 meV more in the first or 8 meV in the second, and that gain is counted. One that runs out of steps may have up to 50 meV left. The size correction (after Kumagai and Oba) uses a static permittivity of 10.0 to 11.5 by axis. Of two sites it is on the one that is lowest at a charge of +3, by 0.75 eV in PBEsol. Its other charges were started only there, and on another site its levels may differ.", "VASP then ran HSE06 on seven of the defect's structures and on the perfect cell, with the atoms held. Those are the states that were stable in r²SCAN or might become so, and the hybrid hasn't tested any other charge. The valence-band top is the perfect cell's highest level, moved by r²SCAN's step from its k-point to the true top, and the gap of 2.4 eV is HSE06's by our DFT code. These values leave out spin–orbit coupling, which narrows the ground state's gap by 0.12 eV.", "The study in r²SCAN has these doubts. At a charge of +3, but for the move of the valence-band top to HSE06's, holes are bound hardly more deeply than in the perfect crystal, if at all, and may lie on the host. So that charge isn't counted. Whether a charge more positive than +1 is stable isn't known, since that turns on an energy that this method can't give. The hybrid ran only on its structures, so a level beside a charge of +3 isn't settled here either.", "As the Fermi level rises through the gap, the defect's charge seems to go from +3 to +1, then 0, then −1. (+3/+1) isn't settled, and came out 0.59 eV above the valence-band top and 1.82 eV below the conduction-band bottom. It takes more than one electron at once (negative U), and there the charge +2 lies 0.14 eV higher. (+1/0) lies 1.22 eV above the valence-band top and 1.19 eV below the conduction-band bottom. (0/−1) lies 1.56 eV above the valence-band top and 0.85 eV below the conduction-band bottom.", "Counting from the valence-band top, the study from r²SCAN's energies, in the same gap, has (+3/+1) at 0.42 eV; (+1/0) at 1.23 eV; (0/−1) at 1.62 eV. Not all of that study's levels are settled.", "At a charge of +3, it has 3 Se at 2.38 to 2.43 Å, where Al had 4 Se at 2.40 Å (of which 1 Se is now 3.32 Å away), and one Se atom has moved 1.0 Å away from the defect's site, and two Se have formed a bond of 2.43 Å. At a charge of +1, it has 4 Se at 2.52 to 2.64 Å, where Al had 4 Se at 2.40 Å. At a charge of 0, with one unpaired electron and 87% of the atoms' spin on two Se, it has 4 Se at 2.52 to 3.03 Å, where Al had 4 Se at 2.40 Å, and lies 0.6 Å off the site. At a charge of −1, it has 3 Se at 2.51 to 2.66 Å, where Al had 4 Se at 2.40 Å (of which 1 Se is now 3.38 Å away), and lies 0.9 Å off the site.", "HSE06 often makes so wide a gap too narrow, by a few tenths of an eV or, in the widest, by over 2 eV, so levels may lie further from one edge or both than is given, and one just inside the true gap may be missed.", "The remaining notes are on the crystal's structure and ground state.", "Learned potentials relaxed some other structures of this formula and put them higher, and DFT didn't calculate them, so one may still be lower."], "on_the_method": {"known_error": "This sort of defect wasn't checked systematically, but donors' levels deeper than 0.1 eV were 0.3 eV from measured ones on average, and anion vacancies' 0.5 eV."}}, "run_times": {"this_property": ["Our DFT code, r²SCAN single point (7 atoms, 4×4×4 k-mesh): 8 s on 4 vCPUs (Intel Xeon).", "Our DFT code, HSE06 single point with band energies (7 atoms, 4×4×4 k-mesh, bands at 1 k-point): 36 s on 16 vCPUs (Intel Xeon).", "Our DFT code, r²SCAN single point with band energies (7 atoms, 5×5×5 k-mesh, bands at 4 k-points): 9 s on 4 vCPUs (Intel Xeon).", "Our DFT code, r²SCAN DFPT Γ-point phonons, permittivity and Born charges with their ground state (7 atoms, 75 k-points, 7×7×7 k-mesh for the density and further k-points of its own for the field's response): 49 s on 16 vCPUs (AMD EPYC).", "pydefect, finite-size charge corrections, 40 runs: 2 to 3 s each on 4 vCPUs, summing to 96 s.", "Its runs, timed or not, include those on the perfect crystal, and the semilocal search for the defect's structures."]}}